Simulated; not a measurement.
{"formula": "Mo3Si", "space_group": "Pm-3n", "property": "surface energy and work function", "of": {"face": "(1 0 0)", "terminations": ["Mo2Si, with Mo at 1.22 Å beneath it as cut", "Mo, with Mo2Si at 1.22 Å beneath it as cut"]}, "method": {"name": "r²SCAN on a slab", "program": "dft", "known_error": "In our r²SCAN tests, work functions were 0.2 eV too low on average and up to 0.7 (37 faces of 16 crystals), and five elements' mean surface energies within 21% of measurement; compounds' are untested."}, "notes": ["The surface stress is rough: in our test on one face of a metal, it went from 0.8 to 1.9 N/m with the mesh and the thickness.", "The cut breaks 37.7 Mo–Mo (2.44 to 2.99 Å) and 25.1 Mo–Si (2.73 Å) bonds per nm², for the two new faces together.", "The slab's two sides differ, so its energy and stress are their means, and any pair of numbers is in the order of the terminations.", "The slab is bare and stoichiometric. A learned potential (PET-OMat) chose its cut and starting positions, from which r²SCAN relaxed it, with its middle held. A reconstruction may have been missed, and no other thickness was tried."], "values": {"mean_surface_energy_J_per_m2": 2.82, "work_function_eV": [4.59, 3.98], "mean_tensile_surface_stress_averaged_over_directions_N_per_m": 2.6, "outer_atoms_move_out_from_slab_middle_A": [{"Mo": -0.2, "Si": -0.07}, {"Mo": -0.14}]}, "structure": {"cell": {"a": 4.885}, "sites": [["Mo", "6c", 0.25, 0, 0.5], ["Si", "2a", 0, 0, 0]], "relaxed_in": "r²SCAN", "starting_structure": "a measured one from the Crystallography Open Database", "slab": {"atoms": 24, "thickness_A": 14.7, "surface_cell": {"a": 4.88, "b": 4.88, "gamma": 90.0}}}, "ground_state": {"method": "r²SCAN", "program": "dft", "energy_above_hull_meV_per_atom": 0, "magnetic_order": "none"}, "notes_on_the_results": {"notes": ["Another cut of this face gives 2.78 J/m²."]}, "run_times": {"this_property": ["The learned potential PET-OMat, first guess at the structure, which DFT may not use (8 atoms): 6 s on 4 vCPUs (Intel Xeon).", "The learned potential PET-OMat, screening and relaxations of candidate slabs, 3 runs (at most 112 atoms): from 34 s (1 face) to 2.1 min (8 faces) on 16 vCPUs (Intel Xeon), summing to 3.5 min.", "r²SCAN relaxation in a fixed cell, 5 runs (cell with vacuum): from 77 s (24 atoms, 48 k-points, 4 steps) to 8.7 min (48 atoms, 36 k-points, 6 steps) on 16 vCPUs, summing to 17 min.", "r²SCAN single point, 6 runs: from 22 s (16 atoms, 896 k-points) to 1.7 min (48 atoms, 56 k-points, cell with vacuum) on 16 vCPUs, summing to 5.7 min.", "r²SCAN single point, 3 runs (8 atoms): from 37 s (2,016 k-points) to 2.3 min (1,848 k-points) on 4 vCPUs (Intel Xeon), summing to 4.2 min.", "Together these used 7.2 vCPU-hours.", "These runs were for 5 cuts of its faces together."]}}